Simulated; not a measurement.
{"formula": "TlBS2", "space_group": "R-3m", "property": "orbital make-up of the electronic states", "method": {"name": "r²SCAN, with Löwdin's projections of the states", "program": "our DFT code", "known_error": "In our tests on 61 crystals, our DFT code and VASP agreed within 0.05 eV on a centre and 1 point on a share nine times in ten, but another choice of orbitals often changes a share by 10 to 60% of itself, and typically moves a centre by 0.1 eV, or by 0.3 for an early metal's d and 0.7 for a metal's p."}, "notes": ["Our DFT code projects the states on free atoms' orbitals, made orthogonal by Löwdin's method, and our own script averages over energy, so counts and shares are approximate.", "A shell's centre is the mean energy of the middle 80% of its filled states, over all its element's atoms, and its marks are the means around their 10% and 90% points. Its count includes its share of the bonds, so a formally empty shell has one too.", "Energies are from the valence-band top, and states are counted down to −17 eV. A shell may have gaps between its marks, so its centre is a mean and needn't be a level. Weight in a distant band can pull a mark far out, and the centre too.", "The shares of the highest filled and the lowest empty state are means over any states that are degenerate with them. Those within 0.3 eV can differ, since a flatter band nearby can outweigh that state.", "The rest of the states lies in shells that aren't named, such as most elements' outer s, or in no orbital, as between the atoms.", "These states are calculated without spin–orbit coupling, which would split Tl 6p.", "The remaining notes are on the crystal's structure and ground state.", "The gap in r²SCAN is typically 20 to 30% too narrow, by our tests."], "values": {"filled_shells": {"Tl 6s": {"electrons_per_atom": 1.9, "centre_eV": -4.13, "lower_mark_eV": -6.0, "upper_mark_eV": -1.0}, "Tl 6p": {"electrons_per_atom": 0.9, "centre_eV": null, "lower_mark_eV": null, "upper_mark_eV": -0.5}, "B 2p": {"electrons_per_atom": 2.3, "centre_eV": null, "lower_mark_eV": null, "upper_mark_eV": -1.9}, "S 3p": {"electrons_per_atom": 4.3, "centre_eV": -2.66, "lower_mark_eV": -6.4, "upper_mark_eV": -0.4}}, "shares_within_0.3_eV_of_the_valence_band_top_percent": {"S 3p": 85, "Tl 6s": 8, "Tl 6p": 5, "B 2p": 1, "the rest": 2}, "shares_within_0.3_eV_of_the_conduction_band_bottom_percent": {"Tl 6p": 62, "Tl 6s": 10, "S 3p": 9, "B 2p": 6, "the rest": 13}, "shares_of_the_highest_filled_state_percent": {"S 3p": 85, "Tl 6s": 11, "Tl 6p": 3, "B 2p": 1, "the rest": 1}, "shares_of_the_lowest_empty_state_percent": {"Tl 6p": 71, "Tl 6s": 7, "S 3p": 4, "B 2p": 3, "the rest": 15}}, "structure": {"cell": {"a": 10.01, "c": 17.75}, "sites": [["Tl", "18h", 0.1338, 0.8662, 0.0919], ["B", "18h", 0.1022, 0.8978, 0.2959], ["S", "18h", 0.1062, 0.8938, 0.7375], ["S", "18h", 0.1256, 0.8744, 0.4056]], "relaxed_in": "r²SCAN", "starting_structure": "a measured one from the Crystallography Open Database"}, "ground_state": {"method": "r²SCAN", "program": "our DFT code", "energy_above_hull_meV_per_atom": 0, "magnetic_order": "none"}, "notes_on_the_results": {"notes": ["Part of Tl 6p lies far down, among the s bands, which pull its lower mark down to −12.5 eV, and can pull its centre too, which comes out at −3.42 eV, so neither is given as a value.", "Part of B 2p lies far down, among the s bands, which pull its lower mark down to −13.1 eV, and can pull its centre too, which comes out at −6.39 eV, so neither is given as a value."]}, "run_times": {"this_property": ["Our DFT code, r²SCAN single point with density of states (24 atoms, 4×4×4 k-mesh, 7×7×7 k-mesh for the density of states): 27 s on 16 vCPUs (AMD EPYC)."]}}